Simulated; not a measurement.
{"formula": "Rb3KCd2H8", "space_group": "P-3m1", "property": "effective masses", "method": {"name": "r²SCAN without spin–orbit coupling or phonons, as the bare bands' conductivity masses, averaged over each edge's carriers at 300 K", "program": "The DFT code and BoltzTraP2 26.3.1", "known_error": "In our tests against HSE06 with spin–orbit coupling, r²SCAN's mean masses were 8% off for the electrons of 12 semiconductors and 13% off for the holes of nine, which were mostly too light."}, "notes": ["A carrier's mass is the harmonic mean over directions.", "The distance to the next band is the least at one k-point, among the states within 0.1 eV of the edge.", "The remaining notes are on the crystal's structure and ground state.", "The gap in r²SCAN is typically 20 to 30% too narrow, by our tests."], "structure": {"cell": {"a": 6.36, "c": 8.262}, "sites": [["Rb", "1a", 0, 0, 0], ["Rb", "2d", "1/3", "2/3", 0.3254], ["K", "1b", 0, 0, 0.5], ["Cd", "2d", "1/3", "2/3", 0.7837], ["H", "2d", "1/3", "2/3", -0.0013], ["H", "6i", 0.1793, 0.8207, 0.6974]], "relaxed_in": "r²SCAN", "starting_structure": "a calculated one from the Alexandria database"}, "values": {"electron_mass_mₑ": 0.54, "electron_masses_by_direction_mₑ": {"in the ab plane": 0.54, "along c": 0.56}, "electron_density_of_states_mass_mₑ": 1.1, "effective_density_of_conduction_states_at_300_K_per_cm3": 3e+19, "conduction_bottom_at": "M", "distance_to_the_next_conduction_band_eV": 0.35, "hole_mass_mₑ": 2.0, "hole_masses_by_direction_mₑ": {"in the ab plane": 4.8, "along c": 0.95}, "hole_density_of_states_mass_mₑ": 2.7, "effective_density_of_valence_states_at_300_K_per_cm3": 1.1e+20, "valence_top_at": "Γ", "distance_to_the_next_valence_band_eV": 0.28}, "ground_state": {"method": "r²SCAN", "program": "dft", "energy_above_hull_meV_per_atom": 22, "magnetic_order": "none"}, "run_times": {"this_property": ["r²SCAN single point with band energies (14 atoms, 36 k-points, bands at 31 k-points): 13 s on 4 vCPUs (Intel Xeon).", "r²SCAN single point with band energies, 4 runs (14 atoms, 36 k-points): from 11 s (bands at 320 k-points) to 17 s (bands at 173 k-points) on 16 vCPUs, summing to 55 s.", "BoltzTraP2, band interpolation and Boltzmann transport (14 atoms, 6 bands, 414 irreducible k-points): 4 s on 4 vCPUs (AMD EPYC).", "Together these used 16 vCPU-minutes."]}}